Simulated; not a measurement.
{"formula": "Sr2ZnGeN", "space_group": "P2_1/m", "property": "relaxed structure and formation energy", "method": {"name": "r²SCAN", "program": "dft", "known_error": "On compounds other than oxides and halides in our tests, it missed measured formation enthalpies by 0.06 eV per atom and volumes by 1.6% on average. Its competing phases and elements may have used any of our builds. Put on one zero, their energies agreed within 0.13 meV per atom in nine of ten, but about one magnetic run in fifty ended in another state."}, "notes": ["A learned potential took the relaxation's first steps, and DFT finished it. No distortion of lower symmetry was looked for, except any that an order of spins or orbitals brings, so the crystal may be unstable against one.", "The hull is built from a list of measured and predicted phases of these elements, in the same method. Most of those were relaxed by a learned potential and then loosely by DFT, which in a few left the potential's cell as it was.", "The states at the Fermi level are averaged over about 0.1 eV.", "A label such as Sr1 counts that element's sites, in the structure's order.", "The formation energy is relative to fcc Sr (ferromagnetic in r²SCAN, unlike the real metal; the moments lower that metal by about 8 meV per Sr atom), hcp Zn, diamond Ge and N₂ molecules.", "Our list of phases has no other structure of this formula, so none was compared."], "caution": "Some of these results are doubtful; see the notes after them.", "values": {"formation_energy_eV_per_atom": -0.645, "energy_above_hull_meV_per_atom": 53, "cohesive_energy_eV_per_atom": 3.39, "band_gap_eV": 0.0, "states_at_fermi_level_per_eV_per_atom": 0.39, "unenhanced_sommerfeld_coefficient_mJ_per_K2_per_mol_of_atoms": 0.91, "density_g_per_cm3": 4.67, "volume_Å3_per_atom": 23.27, "magnetic_order": "ferromagnetic", "kind_of_order_is_decided_in_this_method": false, "net_moment_μB_per_formula_unit": 0.23, "dimensions_of_bonding": 3, "is_polar": false, "nearest_neighbours_Å": {"Zn–N": 1.9, "Zn–Ge": 2.49, "Sr–N": 2.55}, "neighbours": {"Sr1": "2 N at 2.63 Å (93° apart), 2 Zn at 3.19 Å and 3 Ge at 3.37 Å [1 more Ge at 3.89 Å]", "Sr2": "3 N (1 at 2.55 and 2 at 2.67 Å), 2 Zn at 3.21 Å and 2 Ge at 3.39 Å [1 more Ge at 3.82 Å]", "Zn": "1 N at 1.90 Å, 2 Ge at 2.49 Å and 4 Sr (2 at 3.19 and 2 at 3.21 Å)", "Ge": "2 Zn at 2.49 Å (100° apart) and 5 Sr (3 at 3.37 and 2 at 3.39 Å) [2 more Sr at 3.82 to 3.89 Å]", "N": "1 Zn at 1.90 Å and 5 Sr (1 at 2.55, 2 at 2.63 and 2 at 2.67 Å) [NZnSr₅ octahedron, angles 87 to 97°]"}, "shortest_distances_of_other_pairs_Å": {"Sr–Sr": 3.6, "Zn–Zn": 3.82, "Ge–Ge": 3.82}, "lowest_mixture_of_other_formulas": [{"formula": "Sr2ZnN2", "space_group": "I4/mmm", "share_of_atoms": 0.429, "formation_energy_eV_per_atom": -0.725, "structure_is_from": "the Materials Project"}, {"formula": "SrZnGe", "space_group": "P6_3/mmc", "share_of_atoms": 0.343, "formation_energy_eV_per_atom": -0.63, "structure_is_by_analogy": true}, {"formula": "Sr6Ge5N2", "space_group": "Pmmn", "share_of_atoms": 0.186, "formation_energy_eV_per_atom": -0.777, "structure_is_from": "the Materials Project"}, {"formula": "Sr2Ge", "space_group": "Pnma", "share_of_atoms": 0.043, "formation_energy_eV_per_atom": -0.649, "structure_is_from": "the Materials Project"}], "energy_above_that_mixture_meV_per_atom": 53}, "structure": {"cell": {"a": 7.159, "b": 3.818, "c": 9, "beta": 108.99}, "sites": [["Sr", "2e", 0.1841, 0.25, 0.3726], ["Sr", "2e", 0.1972, 0.25, 0.9689], ["Zn", "2e", 0.5437, 0.25, 0.7543], ["Ge", "2e", 0.6918, 0.25, 0.3018], ["N", "2e", 0.8249, 0.25, 0.8303]], "relaxed_in": "r²SCAN", "before_relaxation": {"source": "a calculated one from the Alexandria database", "space_group": "P2_1/m", "cell": {"a": 7.257, "b": 3.798, "c": 9.149, "beta": 109.16}, "sites": [["Sr", "2e", 0.1837, 0.25, 0.371], ["Sr", "2e", 0.1962, 0.25, 0.9692], ["Zn", "2e", 0.5436, 0.25, 0.7547], ["Ge", "2e", 0.7012, 0.25, 0.3042], ["N", "2e", 0.8255, 0.25, 0.831]]}}, "notes_on_the_results": {"notes": ["Through its 2 N, Sr1 shares an edge with 1 Sr, and corners with 6 Sr (Sr–N–Sr 93 to 175°). Through its 3 N, Sr2 shares edges with 3 Sr, and corners with 6 Sr (Sr–N–Sr 91 to 175°). That count leaves out Zn and Ge.", "The magnetic order is undecided, since a rougher run with opposed spins, which are slight within the atomic spheres, ended near or below parallel spins and wasn't followed up. DFT often gives a metal weak moments that the real one lacks, so this one's may not be real."]}, "run_times": {"relaxation_and_ground_state": ["The learned potential PET-MAD, first guess at the structure, which DFT may not use (10 atoms): 18 s on 4 vCPUs (AMD EPYC).", "r²SCAN single point, 4 runs (10 atoms): from 16 s (200 k-points, light settings) to 19 s (240 k-points, light settings) on 4 vCPUs (AMD EPYC), summing to 68 s.", "r²SCAN single point, 9 runs: from 9 s (10 atoms, 384 k-points) to 26 s (10 atoms, 384 k-points, spin-polarised) on 16 vCPUs (AMD EPYC), summing to 2.5 min.", "r²SCAN relaxation, 2 runs (10 atoms, 168 k-points): 11 s (5 steps) and 17 s (spin-polarised, 4 steps) on 16 vCPUs (AMD EPYC).", "r²SCAN single point with band energies (10 atoms, 384 k-points, bands at 270 k-points, spin-polarised): 28 s on 16 vCPUs (AMD EPYC).", "Together these used 61 vCPU-minutes."]}}